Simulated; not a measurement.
{"formula": "Y2TiPt4Al3", "space_group": "P-4m2", "property": "magnetic moments under pressure", "method": {"name": "r²SCAN, from cells of slightly less and more volume with the shape and atoms relaxed, at 0 K", "program": "dft", "known_error": "In our tests of r²SCAN on three strongly magnetic metals, the net moment's fall with pressure was within 12% of the measured one in two of them, but three times too small in YFe₂, and in 29 crystals whose d ln m/d ln V was 1 or more, another meta-GGA found no magnetic order in half, and typically differed by a factor of two in the rest."}, "notes": ["The values leave out spin–orbit coupling.", "The remaining notes are on the crystal's structure and ground state.", "r²SCAN can give a metal moments that are too large, or that the real one lacks, and can choose the wrong order."], "values": {"log_moment_slope_with_log_volume": 2.29, "hydrostatic_bulk_modulus_GPa": 131}, "structure": {"cell": {"a": 4.162, "c": 10.674}, "sites": [["Y", "2g", 0, 0.5, 0.2541], ["Ti", "1a", 0, 0, 0], ["Pt", "1c", 0.5, 0.5, 0.5], ["Pt", "1d", 0, 0, 0.5], ["Pt", "2g", 0, 0.5, 0.8594], ["Al", "1b", 0.5, 0.5, 0], ["Al", "2g", 0, 0.5, 0.6296]], "relaxed_in": "r²SCAN", "starting_structure": "a calculated one from the Alexandria database"}, "ground_state": {"method": "r²SCAN", "program": "dft", "energy_above_hull_meV_per_atom": 40, "magnetic_order": "antiferromagnetic"}, "notes_on_the_results": {"notes": ["With 2% less and more volume (steps of 0.02 in ln V), and the shape and atoms relaxed, in the same magnetic order, the pressure changes by +2.78 and −2.45 GPa, which is a bulk modulus of 131 GPa. Each 1% of volume changes a by 0.48% and c by 0.03%.", "The integral of the spin density's size, which is 0.15 μB per atom, changes by −4.97% when squeezed and by +4.21% when stretched, so d ln m/d ln V is 2.29."]}, "run_times": {"this_property": ["r²SCAN relaxation in a fixed cell, 7 runs (20 atoms, 288 k-points, spin-polarised): from 66 s (2 steps) to 2.8 min (3 steps) on 16 vCPUs, summing to 17 min."]}}